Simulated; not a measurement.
{"formula": "HfCrZn11", "space_group": "C2/m", "property": "orbital make-up of the electronic states", "method": {"name": "r²SCAN, with Löwdin's projections of the states", "program": "our DFT code", "known_error": "In our tests on 61 crystals, our DFT code and VASP agreed within 0.05 eV on a centre and 1 point on a share nine times in ten, but another choice of orbitals often changes a share by 10 to 60% of itself, and typically moves a centre by 0.1 eV, or by 0.3 for an early metal's d and 0.7 for a metal's p."}, "notes": ["Our DFT code projects the states on free atoms' orbitals, made orthogonal by Löwdin's method, and our own script averages over energy, so counts and shares are approximate.", "A shell's centre is the mean energy of the middle 80% of its filled states, over all its element's atoms, and its marks are the means around their 10% and 90% points. Its count includes its share of the bonds, so a formally empty shell has one too.", "In our tests against measurement (in arXiv:1505.05245 and arXiv:2007.11150), r²SCAN put the d states of Zn and Cd 1.6 to 3.2 eV too high.", "Energies are from the Fermi level, and states are counted down to −17 eV. A shell may have gaps between its marks, so its centre is a mean and needn't be a level. Weight in a distant band can pull a mark far out, and the centre too.", "Densities of states are of both spins, and are converged to about 5%, except beside narrow peaks and in dips. Those at the Fermi level are averaged over about 0.1 eV, so beside a steep edge they take in its tail.", "These states are calculated without spin–orbit coupling, which would split Hf 5d.", "The remaining notes are on the crystal's structure and ground state.", "r²SCAN puts the magnetic metals Cr, Fe and Co too low in energy beside many of their compounds, so one that has been made can seem unstable, most of all where that element is among its competing phases.", "r²SCAN can give a metal moments that are too large, or that the real one lacks, and can choose the wrong order."], "caution": "Some of these results are doubtful; see the notes after them.", "structure": {"cell": {"a": 5.138, "b": 12.171, "c": 6.596, "beta": 111.95}, "sites": [["Hf", "2a", 0, 0, 0], ["Cr", "2c", 0, 0, 0.5], ["Zn", "2d", 0, 0.5, 0.5], ["Zn", "4e", 0.25, 0.25, 0], ["Zn", "8j", 0.105, 0.3937, 0.2111], ["Zn", "8j", 0.1666, 0.1748, 0.3488]], "relaxed_in": "r²SCAN", "starting_structure": "a calculated one from the Alexandria database"}, "values": {"filled_shells": {"Hf 5d": {"electrons_per_atom": 3.8, "centre_eV": -2.07, "lower_mark_eV": -6.3, "upper_mark_eV": -0.4}, "Cr 3d": {"electrons_per_atom": 5.4, "centre_eV": -2.09, "lower_mark_eV": -4.7, "upper_mark_eV": -0.8}, "Zn 3d": {"electrons_per_atom": 10.0, "centre_eV": -7.83, "lower_mark_eV": -8.6, "upper_mark_eV": -7.2}}, "states_at_the_fermi_level_per_eV_per_atom": 0.25, "mean_states_per_eV_per_atom_in_ranges_from_the_fermi_level": {"−1.5 to 0 eV": 0.39, "−0.3 to 0 eV": 0.24, "0 to 0.3 eV": 0.26, "0 to 1.5 eV": 0.32}, "shares_at_the_fermi_level_percent": {"Hf 5d": 26, "Cr 3d": 15, "Zn 3d": 2, "the rest": 56}, "states_at_the_fermi_level_per_eV_per_atom_of_its_element": {"Hf 5d": 0.87, "Cr 3d": 0.5, "Zn 3d": 0.007}}, "ground_state": {"method": "r²SCAN", "program": "our DFT code", "energy_above_hull_meV_per_atom": 62, "magnetic_order": "antiferromagnetic"}, "notes_on_the_results": {"notes": ["Within 1.5 eV of the Fermi level the density of states, per eV and atom and averaged over about 0.1 eV, is highest (0.50) at −1.30 eV. Within 1.5 eV of the Fermi level it is lowest (0.24) at −0.15 eV.", "The rest of the states lies in shells that aren't named, such as most elements' outer s, or in no orbital, as between the atoms. At the Fermi level it is so large that the named shells are a poor description. Most metals' empty p shells aren't projected on, so their neighbours' counts and shares take in part of that weight."]}, "run_times": {"this_property": ["Our DFT code, r²SCAN single point with density of states (26 atoms, 144 k-points, 968-point k-mesh for the density of states, spin-polarised): 9.1 min on 16 vCPUs (Intel Xeon)."]}}